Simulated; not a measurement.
{"formula": "La2AgZn2", "space_group": "C2/m", "property": "plasma frequency and Fermi velocity", "method": {"name": "r²SCAN", "program": "The DFT code and BoltzTraP2 26.3.1", "known_error": "In our tests on 28 metals, its plasma frequencies missed the measured ones by 13% in the median and were mostly too high, most of all in the magnets Fe and FeSn, at 1.7 and 2.6 times the measured."}, "notes": ["BoltzTraP2 interpolated the bands from 5408 irreducible k-points. The sums over the Fermi surface are at 300 K, without spin–orbit coupling. The plasma frequency is Drude's, unscreened. All electrons are taken to have one mean free path λ, which isn't calculated. Correlations that make electrons heavier are left out."], "values": {"plasma_frequency_eV": 2.43, "rms_fermi_velocity_1e5_m_per_s": 2.92, "resistivity_times_mean_free_path_1e-16_ohm_m2": 26.0, "lowest_plasma_frequency_eV": 2.29, "highest_plasma_frequency_eV": 2.54, "resistivity_times_mean_free_path_along_best_axis_1e-16_ohm_m2": 24.1, "resistivity_times_mean_free_path_along_worst_axis_1e-16_ohm_m2": 29.6}, "structure": {"cell": {"a": 10.399, "b": 4.761, "c": 11.177, "beta": 115.66}, "sites": [["La", "4i", 0.0223, 0, 0.3365], ["La", "4i", 0.2045, 0, 0.1098], ["Ag", "4i", 0.2714, 0, 0.6535], ["Zn", "4i", 0.362, 0, 0.4357], ["Zn", "4i", 0.4992, 0, 0.1108]], "relaxed_in": "r²SCAN", "starting_structure": "a calculated one from the Alexandria database"}, "ground_state": {"method": "r²SCAN", "program": "dft", "energy_above_hull_meV_per_atom": 25, "magnetic_order": "none"}, "notes_on_the_results": {"notes": ["The plasma frequency is 2.54 eV at 2° from a, 2.45 along b and 2.29 at 2° from the normal to the ab plane, with a root mean square of 2.43. On their own k-mesh, these sums have 0.66 states per eV and atom at the Fermi level.", "The resistivity times λ is 24.1 × 10⁻¹⁶ Ω m² at 2° from a, 24.9 along b and 29.6 at 2° from the normal to the ab plane, with a harmonic mean of 26.0."]}, "run_times": {"this_property": ["r²SCAN single point with band energies, 11 runs (10 atoms, 192 k-points): from 14 s (bands at 94 k-points) to 72 s (bands at 1,803 k-points) on 16 vCPUs, summing to 7.2 min.", "BoltzTraP2, band interpolation and Boltzmann transport, 4 runs (10 atoms, 8 bands): from 3 s (94 irreducible k-points) to 17 s (1,817 irreducible k-points) on 4 vCPUs (AMD EPYC), summing to 28 s.", "BoltzTraP2, band interpolation and Boltzmann transport (10 atoms, 8 bands, 5,408 irreducible k-points): 68 s on 32 vCPUs (AMD EPYC).", "Together these used 2.6 vCPU-hours."]}}